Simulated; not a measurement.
{"formula": "Ba3V2O8", "space_group": "R-3m", "property": "relaxed structure and ground state", "method": {"name": "r²SCAN", "program": "dft", "in_general": "The crystal is relaxed with density functional theory in a plane-wave PAW code, using r²SCAN, a meta-GGA functional, with spin. DFT starts from a learned potential's guess (PET-MAD or PET-OMat) where that lies near the starting structure, and from the starting structure too where the guess goes far. A few collinear magnetic orders are tried wherever a moment survives, and the relaxation keeps the starting symmetry unless such an order lowers it. All this is at 0 K, for perfectly ordered crystals, without zero-point energy, spin–orbit coupling, a Hubbard U or long-range dispersion forces."}, "structure": {"cell": {"a": 5.79, "c": 21.344}, "sites": [["Ba", "3a", 0, 0, 0], ["Ba", "6c", 0, 0, 0.2051], ["V", "6c", 0, 0, 0.4072], ["O", "6c", 0, 0, 0.3276], ["O", "18h", 0.161, 0.839, 0.5657]], "relaxed_in": "r²SCAN", "starting_structure": "a measured one from the Crystallography Open Database", "before_relaxation": {"space_group": "R-3m", "cell": {"a": 5.773, "c": 21.339}, "sites": [["Ba", "3a", 0, 0, 0], ["Ba", "6c", 0, 0, 0.2051], ["V", "6c", 0, 0, 0.4073], ["O", "6c", 0, 0, 0.3282], ["O", "18h", 0.1616, 0.8384, 0.5655]]}}, "values": {"volume_Å3_per_atom": 15.89, "density_g_per_cm3": 5.16, "formation_energy_eV_per_atom": -3.145, "cohesive_energy_eV_per_atom": 6.08, "band_gap_eV": 4.19, "least_direct_gap_eV": 4.35, "magnetic_order": "none"}, "measured": ["Measured at an unlisted temperature: a = 5.773 Å and c = 21.339 Å (Solid State Sciences 10, 370, 2008; COD 9017819). The relaxed volume is 0.6% larger. In the measured cell, the relaxed fractional coordinates put every atom within 0.02 Å of its measured place."], "notes_on_the_results": {"notes": ["Relaxed Ba₃V₂O₈: space group R-3m, 13 atoms in the primitive cell, 15.89 Å³ per atom, 5.16 g/cm³", "Neighbours: Ba1 has 12 O (6 at 2.76 and 6 at 3.34 Å). Ba2 has 10 O (1 at 2.62, 3 at 2.82 and 6 at 2.95 Å). V has 4 O (1 at 1.70 and 3 at 1.72 Å) [VO₄ tetrahedron]. O1 has 1 V at 1.70 Å and 4 Ba (1 at 2.62 and 3 at 3.34 Å). O2 has 1 V at 1.72 Å and 4 Ba (1 at 2.76, 1 at 2.82 and 2 at 2.95 Å). The shortest Ba–V distance is 3.54 Å, Ba–Ba 3.72 Å and V–V 3.96 Å.", "Formation energy: −3.145 eV per atom, from bcc Ba (space group Im-3m), bcc V (space group Im-3m) and O₂ molecules.", "Magnetism: no moments survive from a start with parallel spins.", "Band gap (r²SCAN): 4.19 eV, indirect, from the zone-boundary point k = (0, 0, 1.5) to the zone-boundary point k = (0.5, 0, 0.5). The least direct gap is 4.35 eV, at the zone-boundary point k = (0.5, 0, 0.5). Here k is in the reciprocal axes of the conventional cell."]}, "run_times": {"this_calculation": ["r²SCAN single point, 2 runs (13 atoms): 4 s (196 k-points) and 10 s (50 k-points, spin-polarised) on 4 vCPUs.", "r²SCAN relaxation (13 atoms, 50 k-points, 6 steps): 17 s on 4 vCPUs (Intel Xeon Platinum 8375C).", "r²SCAN single point with band energies, 3 runs (13 atoms, 4×4×4 k-mesh): from 9 s (bands at 38 k-points) to 27 s (bands at 49 k-points) on 4 vCPUs, summing to 60 s.", "Together these used 6.1 vCPU-minutes."]}}